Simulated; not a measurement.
{"formula": "C12H12Cl4N2O2Pu", "space_group": "P-1", "property": "band gap", "method": {"name": "HSE06, without phonons or spin–orbit coupling", "program": "dft", "known_error": "We have no test on such magnets, and in our tests on four magnetic dioxides of actinides HSE06 missed the measured gap by 0.3 eV on average."}, "notes": ["Spin–orbit coupling, which is left out, splits a partly filled f shell, and may change this gap markedly.", "Coordinates of k are in the reciprocal axes of the conventional cell.", "The remaining notes are on the crystal's structure and ground state.", "A partly filled 5f shell has several states in r²SCAN, and a calculation can end in one that is up to 0.1 eV per atom above the lowest, with another gap and another ranking of the magnetic orders.", "r²SCAN puts the filled 5f levels of plutonium too high and the empty ones too low, so the real gap may be much wider than r²SCAN's.", "r²SCAN+rVV10 can choose the wrong magnetic order, or give one to a crystal that really has none."], "caution": "The crystal's structure or ground state is in some doubt; see the notes after the results.", "values": {"band_gap_eV": 2.56, "gap_type": "direct", "valence_top_at": "zone-boundary point k = (0, 0.5, 0)", "conduction_bottom_at": "zone-boundary point k = (0, 0.5, 0)", "least_direct_gap_eV": 2.56, "band_gap_with_spin_orbit_eV": null}, "structure": {"cell": {"a": 6.848, "b": 8.126, "c": 8.227, "alpha": 80.94, "beta": 74.99, "gamma": 65.7}, "sites": [["N", "2i", 0.44, 0.3105, 0.7614], ["H", "2i", 0.1045, 0.7751, 0.5366], ["H", "2i", 0.1502, 0.3211, 0.416], ["H", "2i", 0.2654, 0.5284, 0.9113], ["H", "2i", 0.3332, 0.2499, 0.8197], ["H", "2i", 0.3839, 0.9023, 0.3934], ["H", "2i", 0.4686, 0.3233, 0.2171], ["Pu", "1a", 0, 0, 0], ["C", "2i", 0.0999, 0.458, 0.4514], ["C", "2i", 0.2374, 0.7039, 0.4364], ["C", "2i", 0.2589, 0.5399, 0.3838], ["C", "2i", 0.39, 0.7765, 0.3605], ["C", "2i", 0.409, 0.4695, 0.8134], ["C", "2i", 0.4429, 0.452, 0.2588], ["O", "2i", 0.2184, 0.8007, 0.0357], ["Cl", "2i", 0.1577, 0.2011, 0.113], ["Cl", "2i", 0.237, 0.0359, 0.6956]], "relaxed_in": "r²SCAN+rVV10", "starting_structure": "a measured one from the Crystallography Open Database"}, "ground_state": {"method": "r²SCAN+rVV10", "program": "dft", "energy_above_hull_meV_per_atom": 230, "band_gap_eV": 1.52, "band_gap_with_spin_orbit_eV": 1.45, "magnetic_order": "ferromagnetic", "kind_of_order_is_decided_in_this_method": false}, "notes_on_the_results": {"notes": ["Both edges belong to the majority spin.", "The conduction bands are as low at the zone-boundary point k = (0, 0, 0.5), to within 0.01 eV.", "HSE06 with spin–orbit coupling isn't set up here for magnets. The change that the coupling makes in r²SCAN+rVV10 would leave a gap of 2.49 eV, but what it does to this partly filled shell there needn't hold in HSE06.", "The remaining notes are on the crystal's structure and ground state.", "The ground state's moments on plutonium are the spins alone, without the orbital moments that spin–orbit coupling brings. The real moments on plutonium, and their order, may be quite different, or they may vanish.", "The magnetic order is undecided, since the lowest states are too close to rank with confidence."]}, "run_times": {"this_property": ["HSE06 single point with band energies, 2 runs (33 atoms, 3×3×3 k-mesh, bands at 9 k-points, spin-polarised): 15 to 21 min each on 16 vCPUs.", "PBEsol+U single point, 2 runs (33 atoms, 8 k-points, spin-polarised): 24 to 55 s each on 4 vCPUs (Intel Xeon).", "PBEsol+U single point (33 atoms, 8 k-points, spin-polarised): 25 s on 16 vCPUs (AMD EPYC).", "PBEsol+U search for the lowest filling of the orbitals (33 atoms, 8 k-points, spin-polarised, light settings): 5.1 min on 4 vCPUs (Intel Xeon).", "Together these used 10 vCPU-hours."]}}